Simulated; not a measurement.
{"formula": "Cu3Co3Te2O16", "space_group": "P1", "property": "relaxed structure and formation energy", "method": {"name": "r²SCAN+U (U = 2.3 eV on Co)", "program": "dft", "known_error": "On oxides and halides with a U in our tests, it missed measured formation enthalpies by 0.03 eV per atom and volumes by 1% on average. Its competing phases and elements may have used any of our builds. Put on one zero, their energies agreed within 0.13 meV per atom in nine of ten, but about one magnetic run in fifty ended in another state."}, "notes": ["DFT took every step of the relaxation. No distortion of lower symmetry was looked for, except any that an order of spins or orbitals brings, so the crystal may be unstable against one.", "The values with spin–orbit coupling rest on a further run, with no atom moved and the spins started along c. All the others leave it out.", "The hull is built from a list of measured and predicted phases of these elements, in the same method. Most of those were relaxed by a learned potential and then loosely by DFT, which in a few left the potential's cell as it was.", "The energies of the metals with a U, and of O₂, F₂ and Cl₂, each have a shift that is fitted to measured formation enthalpies.", "A label such as Cu1 counts that element's sites, in the structure's order.", "The formation energy is relative to fcc Cu, Co's fitted energy, trigonal Te and O₂'s fitted energy.", "r²SCAN binds monovalent Cu in oxides too weakly against divalent Cu and the metal, by about 0.1 eV for each Cu atom in our test against measurement. So it makes Cu₂O unstable against CuO and Cu, though the real one is stable.", "Its gap is called direct or indirect in the zone of the magnetic cell, which is twice as large as the crystal's primitive cell and folds its bands.", "r²SCAN+U can choose the wrong magnetic order, or give one to a crystal that really has none."], "caution": "Some of these results are doubtful; see the notes after them.", "structure": {"cell": {"a": 5.684, "b": 5.711, "c": 8.985, "alpha": 91.24, "beta": 89.73, "gamma": 119.94}, "sites": [["Cu", "1a", 0, 0, 0], ["Cu", "1a", 0.1661, 0.8301, 0.4998], ["Cu", "1a", 0.6598, 0.8286, 0.4973], ["Co", "1a", 0.493, 0.4916, 0.9971], ["Co", "1a", 0.6621, 0.3238, 0.4977], ["Co", "1a", 1.0003, 0.4924, -0.0024], ["Te", "1a", 0.1679, 0.33, 0.7226], ["Te", "1a", 0.4995, 0.0014, 0.22], ["O", "1a", 0.1621, 0.8279, 0.1157], ["O", "1a", 0.1708, 0.3397, 0.0995], ["O", "1a", 0.3153, 0.6266, 0.8752], ["O", "1a", 0.3225, 0.186, 0.8697], ["O", "1a", 0.3412, 0.6992, 0.3644], ["O", "1a", 0.3563, 0.1595, 0.3693], ["O", "1a", 0.5014, 0.495, 0.6173], ["O", "1a", 0.493, 0.0058, 0.6007], ["O", "1a", 0.6635, 0.8243, 0.1183], ["O", "1a", 0.666, 0.3331, 0.1135], ["O", "1a", 0.7971, 0.1528, 0.369], ["O", "1a", 0.8342, 0.65, 0.4014], ["O", "1a", 0.826, 0.6516, 0.9049], ["O", "1a", 0.8662, 0.1848, 0.8704], ["O", "1a", 0.9928, 0.4899, 0.6195], ["O", "1a", 0.997, 0.9911, 0.6183]], "relaxed_in": "r²SCAN+U (U = 2.3 eV on Co)", "before_relaxation": {"source": "a calculated one from the Materials Project", "space_group": "P1", "cell": {"a": 5.737, "b": 5.826, "c": 9.204, "alpha": 92.67, "beta": 90.05, "gamma": 118.98}, "sites": [["Cu", "1a", 0, 0, 0], ["Cu", "1a", 0.1627, 0.8297, 0.5006], ["Cu", "1a", 0.6592, 0.8266, 0.5003], ["Co", "1a", 0.4937, 0.4973, 0.9994], ["Co", "1a", 0.6632, 0.3249, 0.4991], ["Co", "1a", 0.9991, 0.4922, 0.0025], ["Te", "1a", 0.1685, 0.3257, 0.724], ["Te", "1a", 0.5096, 0.0157, 0.2244], ["O", "1a", 0.1599, 0.8335, 0.1159], ["O", "1a", 0.174, 0.3429, 0.0981], ["O", "1a", 0.3137, 0.6262, 0.8811], ["O", "1a", 0.3344, 0.1942, 0.8683], ["O", "1a", 0.346, 0.7129, 0.364], ["O", "1a", 0.3748, 0.1923, 0.3592], ["O", "1a", 0.4942, 0.4896, 0.6208], ["O", "1a", 0.5015, 0.0146, 0.5919], ["O", "1a", 0.6625, 0.8291, 0.1214], ["O", "1a", 0.6754, 0.3436, 0.1111], ["O", "1a", 0.8113, 0.1707, 0.3691], ["O", "1a", 0.8241, 0.644, 0.4083], ["O", "1a", 0.8245, 0.652, 0.9075], ["O", "1a", 0.8701, 0.185, 0.8728], ["O", "1a", 0.9877, 0.4785, 0.6278], ["O", "1a", 0.9902, 0.9761, 0.6213]]}}, "values": {"formation_energy_eV_per_atom": -0.861, "energy_above_hull_meV_per_atom": 115, "band_gap_eV": 0.14, "gap_is_direct": false, "least_direct_gap_eV": 0.33, "density_g_per_cm3": 5.77, "volume_Å3_per_atom": 10.53, "magnetic_order": "antiferromagnetic", "kind_of_order_is_decided_in_this_method": true, "net_moment_μB_per_formula_unit": 0.0, "formation_energy_with_spin_orbit_eV_per_atom": -0.856, "band_gap_with_spin_orbit_eV": 0.14, "dimensions_of_bonding": 3, "is_polar": true, "nearest_neighbours_Å": {"Co–O": 1.84, "Cu–O": 1.84, "Te–O": 1.9}, "neighbours": {"Cu1 and Cu2": "6 O at 1.84 to 2.03 Å [CuO₆ octahedron, uneven bonds, angles 81 to 99°]", "Cu3": "6 O at 1.92 to 2.00 Å [CuO₆ octahedron, angles 81 to 100°]", "Co1, Co2 and Co3": "6 O at 1.84 to 1.96 Å [CoO₆ octahedron, angles 81 to 99°]", "Te1 and Te2": "6 O at 1.90 to 2.00 Å [TeO₆ octahedron, angles 79 to 99°]", "O1, O4, O6, O7, O9, O11, O14 and O15": "1 Te at 1.90 to 2.00 Å, 1 Co at 1.88 to 1.96 Å and 1 Cu at 1.96 to 2.03 Å", "O2 and O13": "2 Co at 1.84 to 1.86 Å and 1 Cu at 1.89 to 1.91 Å", "O3 and O10": "2 Co at 1.91 to 1.95 Å and 1 Te at 1.92 to 1.99 Å", "O5 and O16": "2 Cu at 1.93 to 1.98 Å and 1 Te at 1.90 to 2.00 Å", "O8 and O12": "2 Cu at 1.84 to 1.93 Å and 1 Co at 1.84 to 1.85 Å"}, "shortest_distances_of_other_pairs_Å": {"Co–Co": 2.8, "Cu–Co": 2.81, "Cu–Cu": 2.81}, "lowest_mixture_of_other_formulas": [{"formula": "CoTeO4", "space_group": "P2_1/c", "share_of_atoms": 0.5, "formation_energy_eV_per_atom": -1.258, "structure_is_from": "the Materials Project"}, {"formula": "Cu3O4", "space_group": "P2_1/c", "share_of_atoms": 0.292, "formation_energy_eV_per_atom": -0.753, "structure_is_by_analogy": true}, {"formula": "O2", "share_of_atoms": 0.111}, {"formula": "Co3O4", "space_group": "Fd-3m", "share_of_atoms": 0.097, "formation_energy_eV_per_atom": -1.309, "structure_is_from": "the Materials Project"}], "energy_above_that_mixture_meV_per_atom": 115}, "notes_on_the_results": {"notes": ["One compound that might be among its lowest competing phases, Cu₅Co₁₉O₃₂ (structure by analogy, space group R3m, with 56 atoms in its primitive cell), went uncalculated, so the energy above the hull may be too low.", "Through its 6 O, Cu1 shares edges with 4 Co and 1 Te, and corners with 2 Te. Through their 6 O, Cu2 and Cu3 each share edges with 2 Cu, 2 Co and 1 Te, and corners with 2 Te. Through their 6 O, Co1 and Co3 each share edges with 2 Cu, 2 Co and 1 Te, and corners with 2 Te. Through its 6 O, Co2 shares edges with 4 Cu and 1 Te, and corners with 2 Te. Through its 6 O, Te1 shares edges with 1 Cu and 2 Co, and corners with 4 Cu and 2 Co. Through its 6 O, Te2 shares edges with 2 Cu and 1 Co, and corners with 2 Cu and 4 Co.", "Started from a learned potential's guess instead, DFT ends with 1 of the 24 atoms over 0.15 Å from the places that are given, by up to 0.18 Å for O, in a cell that is strained by up to 3%. That is 412 meV higher for all 24 atoms together, or 17 meV per atom.", "No other structure of this formula was found to lie lower.", "Occupations of the d shells' natural orbitals, out of 1 for each spin, with U = 2.3 eV on Co: Co1, majority 0.99 × 2, 0.97, 0.39, 0.35 and minority 0.99 × 2, 0.85, 0.38, 0.33; Co2, majority 0.99, 0.98, 0.96, 0.38, 0.35 and minority 0.99, 0.98, 0.92, 0.37, 0.32; Co3, majority 0.99 × 3, 0.36, 0.33 and minority 0.99 × 2, 0.87, 0.39, 0.33.", "Spin–orbit coupling changes the gap by at most a third, and on average narrows the direct gaps by under a third of the least one, so the bands are taken not to be inverted by it. Its band edges weren't searched for again with spin–orbit coupling, so its gap with that may be too wide.", "The crystal has moments on Cu, which has no U, and in our tests on such compounds so narrow a gap in r²SCAN+U was typically a seventh of HSE06's."]}, "run_times": {"relaxation_and_ground_state": ["The learned potential PET-OMat, first guess at the structure, which DFT may not use (24 atoms): 12 s on 4 vCPUs (AMD EPYC).", "r²SCAN+U single point, 113 runs: from 12 s (24 atoms, 60 k-points, light settings) to 6.6 min (48 atoms, 112 k-points, spin-polarised) on 16 vCPUs, summing to 3.6 h.", "r²SCAN+U search for the lowest filling of the orbitals, 4 runs (24 atoms, 12 k-points, spin-polarised, light settings): 13 to 41 min each on 4 vCPUs (AMD EPYC), summing to 1.8 h.", "r²SCAN+U search for the lowest filling of the orbitals (48 atoms, 9 k-points, spin-polarised, light settings): 2.7 min on 16 vCPUs (AMD EPYC).", "r²SCAN+U relaxation, 25 runs: from 75 s (24 atoms, 75 k-points, 8 steps) to 20 min (48 atoms, 96 k-points, spin-polarised, 28 steps) on 16 vCPUs (AMD EPYC), summing to 3.0 h.", "r²SCAN+U single point, 16 runs (spin-polarised): from 3.4 min (24 atoms, 32 k-points) to 32 min (48 atoms, 40 k-points, light settings) on 16 vCPUs (AMD EPYC), summing to 3.0 h.", "r²SCAN+U single point, 9 runs (48 atoms, 40 k-points, spin-polarised, light settings): 8.9 to 24 min each on 32 vCPUs, summing to 2.4 h.", "r²SCAN+U single point, with its SCF unconverged, 9 runs (48 atoms, 40 k-points, spin-polarised, light settings): 8.3 to 11 min each on 16 vCPUs (AMD EPYC), summing to 87 min.", "r²SCAN+U relaxation, with its SCF unconverged (48 atoms, 84 k-points, spin-polarised): 26 min on 16 vCPUs (AMD EPYC).", "r²SCAN+U relaxation (48 atoms, 84 k-points, spin-polarised, 7 steps): 2.4 h on 32 vCPUs (Intel Xeon).", "r²SCAN+U single point with band energies, 4 runs (48 atoms, spin-polarised): from 61 s (24 k-points, bands at 15 k-points) to 5.2 min (84 k-points, bands at 144 k-points) on 16 vCPUs (AMD EPYC), summing to 12 min.", "r²SCAN+U+SOC single point with band energies (48 atoms, 24 k-points, bands at 15 k-points): 4.9 min on 16 vCPUs (AMD EPYC).", "Together these used 350 vCPU-hours."]}}